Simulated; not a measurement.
{"formula": "Hf6RhZn5", "space_group": "Immm", "property": "Bader charges", "method": {"name": "r²SCAN, with Bader's analysis of the density", "program": "our DFT code", "known_error": "In our tests on over 100 crystals, our DFT code's and VASP's mean charges of an element differed by 0.01 e in the median, and by about 0.3 e at most, in perchlorates, where our DFT code's match a calculation with all the electrons."}, "notes": ["Sites are numbered by element in the order of the structure's list, and are given only where an element's atoms differ by 0.05 e or more.", "A Bader charge is not an oxidation state: in a salt it's usually smaller, and in an alloy it also counts how the atoms share the space.", "Our own script averages the atoms' charges, and gives any maximum of the density on a bond between two like atoms of a non-metal or metalloid to those atoms.", "Electrons between the atoms, as in an electride, count as an atom's unless the density has a maximum there.", "The values leave out spin–orbit coupling."], "values": {"mean_charges_e": {"Hf": 1.2, "Rh": -2.03, "Zn": -1.04}, "charges_of_unlike_sites_e": {"Hf1": 1.28, "Hf2": 1.17, "Zn1": -0.99, "Zn2": -0.96, "Zn3": -1.14}, "mean_basin_volumes_Å3": {"Hf": 15.9, "Rh": 23.7, "Zn": 18.4}}, "structure": {"cell": {"a": 4.63, "b": 6.536, "c": 13.959}, "sites": [["Hf", "4g", 0, 0.2479, 0], ["Hf", "8l", 0, 0.2511, 0.3342], ["Rh", "2b", 0, 0.5, 0.5], ["Zn", "2c", 0.5, 0.5, 0], ["Zn", "4i", 0, 0, 0.1696], ["Zn", "4j", 0.5, 0, 0.3327]], "relaxed_in": "r²SCAN", "starting_structure": "a calculated one from the Alexandria database"}, "ground_state": {"method": "r²SCAN", "program": "our DFT code", "energy_above_hull_meV_per_atom": 48, "magnetic_order": "none"}, "run_times": {"this_property": ["Our DFT code, r²SCAN single point with Bader charges (12 atoms, 432 k-points): 23 s on 16 vCPUs (Intel Xeon)."]}}